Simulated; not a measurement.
{"formula": "InBF4", "space_group": "Pnma", "property": "electric field gradients and quadrupole couplings", "method": {"name": "r²SCAN", "program": "dft", "known_error": "In our tests on 74 crystals, 83 quadrupole couplings of various elements lay typically 10% from the measured ones, and within 25% four times in five, though small ones can be far off."}, "notes": ["The gradients are for atoms at rest. Vzz is the tensor's principal value of largest size. A coupling is the size of eQVzz/h, for the isotope's tabulated quadrupole moment Q (Stone, IAEA, INDC(NDS)-0833, 2021). A site's number counts its element's sites in the structure's order.", "Spin–orbit coupling is left out, which can move the gradients at and beside In. In our tests it moved some heavy elements' by next to nothing, and Bi's in Bi₂Se₃ by over half.", "The remaining notes are on the crystal's structure and ground state.", "The gap of a halide in r²SCAN is typically 25 to 35% too narrow, by our tests."], "structure": {"cell": {"a": 9.058, "b": 5.605, "c": 7.278}, "sites": [["In", "4c", 0.1839, 0.25, 0.1699], ["B", "4c", 0.0692, 0.25, 0.6847], ["F", "4c", 0.1858, 0.25, 0.5575], ["F", "4c", 0.4334, 0.25, 0.9038], ["F", "8d", 0.0818, 0.0457, 0.7971]], "relaxed_in": "r²SCAN", "starting_structure": "a measured one from the Crystallography Open Database"}, "values": {"sites": {"In": {"Vzz_1e21_V_per_m2": -0.96, "asymmetry": 0.34, "Vzz_axis": "at 61° to its shortest bond (to F)", "isotope": "115In", "quadrupole_coupling_size_MHz": 17.8, "highest_NQR_line_MHz": 2.95}, "B": {"Vzz_1e21_V_per_m2": -0.184, "asymmetry": 0.4, "isotope": "11B", "quadrupole_coupling_size_MHz": 0.18, "highest_NQR_line_MHz": 0.093}, "F1": {"Vzz_1e21_V_per_m2": 14.1, "asymmetry": 0.01}, "F2": {"Vzz_1e21_V_per_m2": 14.8, "asymmetry": 0.01}, "F3": {"Vzz_1e21_V_per_m2": 13.7, "asymmetry": 0.04}}}, "ground_state": {"method": "r²SCAN", "program": "dft", "energy_above_hull_meV_per_atom": 0, "magnetic_order": "none"}, "notes_on_the_results": {"notes": ["By Löwdin's projections, In's p orbital along the axis of Vzz holds 0.15 electrons, and the two across it 0.13 each on average. These counts move charge from anions to cations, so they compare only between sites with like neighbours, and to about 0.03 electron. So small an imbalance says little about the gradient."]}, "run_times": {"this_property": ["r²SCAN single point with electric field gradients (24 atoms, 96 k-points): 15 s on 4 vCPUs (AMD EPYC).", "r²SCAN single point (24 atoms, 96 k-points): 23 s on 4 vCPUs (AMD EPYC).", "Together these used 2.5 vCPU-minutes."]}}